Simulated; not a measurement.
{"formula": "Rh2SnGe", "space_group": "P2_1/c", "property": "orbital make-up of the electronic states", "method": {"name": "r²SCAN, with Löwdin's projections of the states", "program": "our DFT code", "known_error": "In our tests on 61 crystals, our DFT code and VASP agreed within 0.05 eV on a centre and 1 point on a share nine times in ten, but another choice of orbitals often changes a share by 10 to 60% of itself, and typically moves a centre by 0.1 eV, or by 0.3 for an early metal's d and 0.7 for a metal's p."}, "notes": ["Our DFT code projects the states on free atoms' orbitals, made orthogonal by Löwdin's method, and our own script averages over energy, so counts and shares are approximate.", "A shell's centre is the mean energy of the middle 80% of its filled states, over all its element's atoms, and its marks are the means around their 10% and 90% points. Its count includes its share of the bonds, so a formally empty shell has one too.", "Energies are from the Fermi level, and states are counted down to −12 eV, or −17 for Sn 5s, Sn 5p, Ge 4s and Ge 4p. A shell may have gaps between its marks, so its centre is a mean and needn't be a level. Weight in a distant band can pull a mark far out, and the centre too.", "Densities of states are of both spins, and are converged to about 5%, except beside narrow peaks and in dips. Those at the Fermi level are averaged over about 0.1 eV, so beside a steep edge they take in its tail.", "The rest of the states lies in shells that aren't named, such as most elements' outer s, or in no orbital, as between the atoms. Most metals' empty p shells aren't projected on, so their neighbours' counts and shares take in part of that weight.", "These states are calculated without spin–orbit coupling, which would split Sn 5p."], "values": {"filled_shells": {"Rh 4d": {"electrons_per_atom": 8.4, "centre_eV": -2.57, "lower_mark_eV": -4.8, "upper_mark_eV": -1.0}, "Sn 5s": {"electrons_per_atom": 1.4, "centre_eV": -7.56, "lower_mark_eV": -9.5, "upper_mark_eV": -3.2}, "Sn 5p": {"electrons_per_atom": 2.4, "centre_eV": -3.35, "lower_mark_eV": -7.0, "upper_mark_eV": -0.8}, "Ge 4s": {"electrons_per_atom": 1.4, "centre_eV": -9.11, "lower_mark_eV": -10.7, "upper_mark_eV": -4.4}, "Ge 4p": {"electrons_per_atom": 2.6, "centre_eV": -3.76, "lower_mark_eV": -6.5, "upper_mark_eV": -0.9}}, "states_at_the_fermi_level_per_eV_per_atom": 0.43, "mean_states_per_eV_per_atom_in_ranges_from_the_fermi_level": {"−1.5 to 0 eV": 0.88, "−0.3 to 0 eV": 0.48, "0 to 0.3 eV": 0.33, "0 to 1.5 eV": 0.3}, "shares_at_the_fermi_level_percent": {"Rh 4d": 50, "Sn 5p": 20, "Ge 4p": 19, "Sn 5s": 3, "Ge 4s": 3, "the rest": 6}, "states_at_the_fermi_level_per_eV_per_atom_of_its_element": {"Rh 4d": 0.43, "Sn 5s": 0.052, "Sn 5p": 0.34, "Ge 4s": 0.051, "Ge 4p": 0.32}}, "structure": {"cell": {"a": 7.241, "b": 6.483, "c": 5.731, "beta": 89.92}, "sites": [["Rh", "4e", 0.0965, 0.2105, 0.4935], ["Rh", "4e", 0.3337, 0.7172, 0.0088], ["Sn", "4e", 0.3808, 0.0982, 0.2119], ["Ge", "4e", 0.1191, 0.556, 0.2997]], "relaxed_in": "r²SCAN", "starting_structure": "a calculated one from the Alexandria database"}, "ground_state": {"method": "r²SCAN", "program": "our DFT code", "energy_above_hull_meV_per_atom": 0, "magnetic_order": "none"}, "notes_on_the_results": {"notes": ["Within 1.5 eV of the Fermi level the density of states, per eV and atom and averaged over about 0.1 eV, is highest (1.46) at −1.20 eV. Within 1.5 eV of the Fermi level it is lowest (0.17) at +0.70 eV."]}, "run_times": {"this_property": ["Our DFT code, r²SCAN single point with density of states (16 atoms, 180 k-points, 1,080-point k-mesh for the density of states): 75 s on 16 vCPUs (AMD EPYC)."]}}